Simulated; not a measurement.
{"formula": "CrW3O12", "space_group": "P1", "property": "effective masses", "method": {"name": "r²SCAN without spin–orbit coupling or phonons, as the bare bands' conductivity masses, averaged over each edge's carriers at 300 K", "program": "The DFT code and BoltzTraP2 26.3.1"}, "notes": ["A carrier's mass is the harmonic mean over directions.", "The distance to the next band is the least at one k-point, among the states within 0.1 eV of the edge.", "Spin–orbit coupling on its heavy atoms can change the masses markedly.", "Coordinates of k are in the reciprocal axes of the conventional cell.", "The remaining notes are on the crystal's structure and ground state.", "The gap in r²SCAN is typically 20 to 30% too narrow, by our tests."], "caution": "Some of these results are doubtful; see the notes after them.", "values": {"electron_mass_mₑ": 5.0, "electron_masses_by_direction_mₑ": {"at 17° from [011]": 3.2, "at 12° from the normal to the bc plane": 5.8, "at 7° from [01−1]": 9.0}, "electron_density_of_states_mass_mₑ": 9.5, "effective_density_of_conduction_states_at_300_K_per_cm3": 7.4e+20, "conduction_bottom_at": "near k = (0.4, 0.08, 0.3)", "distance_to_the_next_conduction_band_eV": 0.01, "hole_mass_mₑ": 3.2, "hole_masses_by_direction_mₑ": {"at 12° from [110]": 1.9, "at 10° from [1−10]": 3.2, "normal to the ab plane": 10}, "hole_density_of_states_mass_mₑ": 4.7, "effective_density_of_valence_states_at_300_K_per_cm3": 2.5e+20, "valence_top_at": "Γ", "distance_to_the_next_valence_band_eV": 0.02}, "structure": {"cell": {"a": 5.226, "b": 5.381, "c": 7.284, "alpha": 88.44, "beta": 89.94, "gamma": 90.11}, "sites": [["Cr", "1a", 0, 0, 0], ["W", "1a", 0.0127, 0.1208, 0.4999], ["W", "1a", 0.4882, 0.5011, 0.03], ["W", "1a", 0.4954, 0.623, 0.5312], ["O", "1a", 0.0766, 0.0767, 0.2668], ["O", "1a", 0.2016, 0.3456, 0.9892], ["O", "1a", 0.2163, 0.8072, 0.5711], ["O", "1a", 0.2714, 0.8592, 0.9802], ["O", "1a", 0.2862, 0.3048, 0.5644], ["O", "1a", 0.4299, 0.5905, 0.2765], ["O", "1a", 0.5778, 0.5771, 0.7829], ["O", "1a", 0.7022, 0.2602, 0.0708], ["O", "1a", 0.7228, 0.8685, 0.4945], ["O", "1a", 0.783, 0.3665, 0.4892], ["O", "1a", 0.8049, 0.7802, 0.064], ["O", "1a", 0.9179, 0.0669, 0.7876]], "relaxed_in": "r²SCAN", "starting_structure": "a calculated one from the Alexandria database"}, "ground_state": {"method": "r²SCAN", "program": "dft", "energy_above_hull_meV_per_atom": 60, "magnetic_order": "none"}, "notes_on_the_results": {"notes": ["HSE06 puts the conduction bottom at Γ, so the electrons' masses may differ from these."], "on_the_method": {"known_error": "We have no test on bands as narrow as its electrons' and holes', whose masses depend strongly on the functional, and whose real carriers often hop as small polarons."}}, "run_times": {"this_property": ["r²SCAN single point with band energies, 5 runs (16 atoms, 48 k-points): from 13 s (bands at 122 k-points) to 32 s (bands at 320 k-points) on 16 vCPUs (AMD EPYC), summing to 1.9 min.", "r²SCAN single point with band energies (16 atoms, 48 k-points, bands at 1 k-point): 15 s on 4 vCPUs (AMD EPYC).", "BoltzTraP2, band interpolation and Boltzmann transport (16 atoms, 8 bands, 651 irreducible k-points): 10 s on 4 vCPUs (Intel Xeon).", "Together these used 31 vCPU-minutes."]}}